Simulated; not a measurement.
{"formula": "Na2ZnGe2Se6", "space_group": "I4/mcm", "property": "the band gap in LAK, TASK, mTASK or HLE17, semilocal stand-ins for a hybrid", "method": {"name": "a meta-GGA made for gaps, starting from the crystal as relaxed in r²SCAN+rVV10", "program": "VASP 6.6.1", "settings": {"functional": "LAK"}, "run_in": "LAK", "in_general": "Each meta-GGA is self-consistent on the ground state's structure and magnetic order, without spin–orbit coupling. Against measured gaps, our mean signed errors for s–p semiconductors and for insulators over 4.5 eV were: TASK +0.1 and −0.5 eV, mTASK +0.4 and +0.5, LAK −0.2 and −2.4, HLE17 −0.3 and −1.7, and r²SCAN −0.6 and −2.5. All were low for oxides with empty d shells, and TASK averaged −0.7 in oxides and fluorides. VASP gives the levels, and our own scripts find the band edges. Any check in GPAW calls Libxc through a wrapper of our own for LAK and HLE17, and makes some of its PAW files afresh."}, "values": {"band_gap_in_LAK_in_eV": 1.92, "excess_of_the_least_direct_gap_over_the_band_gap_in_LAK_in_eV": 0.15}, "structure": {"cell": {"a": 7.745, "c": 18.72}, "sites": [["Na", "8f", 0, 0, 0.1163], ["Zn", "4b", 0, 0.5, 0.25], ["Ge", "8g", 0, 0.5, 0.0857], ["Se", "8h", 0.164, 0.664, 0], ["Se", "16l", 0.1691, 0.6691, 0.3379]], "relaxed_in": "r²SCAN+rVV10", "starting_structure": "a measured one from the Crystallography Open Database"}, "notes_on_the_results": {"notes": ["Band gap in LAK, by VASP, on the structure that r²SCAN+rVV10 gave: 1.92 eV, indirect, from a point near k = (0.22, 0.22, 0) to the zone-boundary point k = (0, 0, 1). The least direct gap is 2.07 eV, at the zone-boundary point k = (0, 0, 1). Here k is in the reciprocal axes of the conventional cell.", "Band gap in r²SCAN+rVV10 itself, by our DFT code in the ground state: 1.62 eV, indirect, from a point near k = (0.22, 0.22, 0) to the zone-boundary point k = (0, 0, 1)."]}, "run_times": {"this_calculation": ["VASP, LAK ground state and band-edge search (22 atoms, 3×3×3 k-mesh): 14 min on 16 vCPUs (AMD EPYC)."]}}